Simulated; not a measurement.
{"formula": "ZnGa2O4", "space_group": "Fd-3m", "property": "Seebeck coefficient against doping and temperature", "of": {"carriers": "electrons"}, "method": {"name": "Boltzmann equation at a constant relaxation time, on HSE06's bands with spin–orbit coupling, as our own script fitted them to its levels and r²SCAN's", "program": "The DFT code and BoltzTraP2 26.3.1", "known_error": "In our only tests with gaps over 1 eV in r²SCAN, on three oxides and TiCoSb, whose gaps reach 2.2 eV, it fell short of all 14 measured coefficients, typically by a third."}, "notes": ["BoltzTraP2 interpolated the bands from 101 k-points that symmetry leaves distinct, and misses further points near the edges by about 4 meV.", "Each mass is that of one parabolic band with as many electrons and the same conductivity or Seebeck coefficient.", "While one sign of carrier conducts, the coefficient depends on how the relaxation time changes with energy, and not on its length. The second set of values has scattering in proportion to the density of states, which in doped crystals missed measurements by more, nearly always falling short, and sometimes had the wrong sign.", "The highest power factor is sought among the dopings of 10¹⁷ to 10²¹ per cm³ that give the coefficient the carriers' own sign, and leave the Fermi level within 0.5 eV of the gap.", "Doping only moves the Fermi level in the static crystal's bands, which is crude at 10²¹ per cm³. Phonon drag and polarons are left out, and whether the crystal can be so doped or so heated isn't calculated.", "The remaining notes are on the crystal's structure and ground state.", "The gap in r²SCAN is typically 20 to 30% too narrow, by our tests."], "caution": "Some of these results are doubtful; see the notes after them.", "structure": {"origin_choice": 2, "cell": {"a": 8.328}, "sites": [["Zn", "8a", 0.125, 0.125, 0.125], ["Ga", "16d", 0.5, 0.5, 0.5], ["O", "32e", 0.2616, 0.2616, 0.2616]], "relaxed_in": "r²SCAN", "starting_structure": "a calculated one from the Materials Project"}, "values": {"net_doping_per_cm3": [1e+18, 1e+19, 1e+20, 1e+21], "seebeck_coefficient_microvolt_per_K": {"300 K": [-330, -148, -40, null], "600 K": [-419, -227, -77, null], "900 K": [-472, -278, -110, null]}, "seebeck_coefficient_with_scattering_by_density_of_states_microvolt_per_K": {"300 K": [-282, -112, -23, null], "600 K": [-370, -182, -48, null], "900 K": [-422, -229, -73, null]}, "conductivity_over_relaxation_time_1e18_per_ohm_m_s": {"300 K": [0.1, 0.99, 9.1, null], "600 K": [0.097, 0.96, 9.0, null], "900 K": [0.095, 0.94, 8.9, null]}, "fermi_level_above_the_conduction_band_bottom_eV": {"300 K": [-0.03, 0.05, 0.27, null], "600 K": [-0.12, 0.01, 0.26, null], "900 K": [-0.23, -0.04, 0.24, null]}, "conductivity_mass_in_electron_masses": {"300 K": [0.28, 0.29, 0.31, null], "600 K": [0.29, 0.29, 0.31, null], "900 K": [0.3, 0.3, 0.32, null]}, "seebeck_mass_in_electron_masses": {"300 K": [0.28, 0.28, 0.29, null], "600 K": [0.28, 0.28, 0.29, null], "900 K": [0.28, 0.28, 0.29, null]}, "highest_power_factor_over_relaxation_time_1e10_W_per_m_K2_s": {"300 K": 2.2, "600 K": 6.0, "900 K": 11}, "doping_at_that_power_factor_per_cm3": {"300 K": 1e+19, "600 K": 4e+19, "900 K": 7e+19}, "seebeck_coefficient_at_that_power_factor_microvolt_per_K": {"300 K": -130, "600 K": -132, "900 K": -131}, "gap_of_these_bands_eV": 4.4}, "ground_state": {"method": "r²SCAN", "program": "dft", "energy_above_hull_meV_per_atom": 0, "magnetic_order": "none"}, "notes_on_the_results": {"notes": ["The bands are r²SCAN's, corrected by a fit to HSE06's own levels at 46 k-points. Near the edges the fit misses a point that is left out of it by about 8 meV, on average.", "The bands have a gap of 4.40 eV, against a gap of 3.24 eV in r²SCAN with spin–orbit coupling.", "Within 0.3 eV of their bottom, the conduction bands have minima at Γ (one valley).", "A null Seebeck coefficient at one doping is where the Fermi level would lie over 0.5 eV beyond the gap, which wasn't calculated.", "The remaining notes are on the crystal's structure and ground state.", "Learned potentials relaxed some other structures of this formula and put them higher, and DFT didn't calculate them, so one may still be lower."]}, "run_times": {"this_property": ["r²SCAN+SOC single point with band energies, 2 runs (14 atoms, 4×4×4 k-mesh): 10 s (bands at 20 k-points) and 32 s (bands at 107 k-points) on 16 vCPUs (AMD EPYC).", "r²SCAN+SOC single point with band energies, 2 runs (14 atoms, 4×4×4 k-mesh): 16 s (bands at 4 k-points) and 24 s (bands at 10 k-points) on 4 vCPUs (AMD EPYC).", "Gaussian-process model of a hybrid's correction to the bands, 4 runs: 1 to 2 s each on 4 vCPUs (Intel Xeon), summing to 5 s.", "HSE06+SOC single point with band energies, 3 runs (14 atoms, 3×3×3 k-mesh, light settings): from 3.1 min (bands at 12 k-points) to 13 min (bands at 18 k-points) on 16 vCPUs, summing to 21 min.", "BoltzTraP2, band interpolation and Boltzmann transport (14 atoms, 12 bands, 101 irreducible k-points): 7 s on 4 vCPUs (Intel Xeon).", "BoltzTraP2, band interpolation and search for valleys (14 atoms, 12 bands, 101 irreducible k-points): 3 s on 4 vCPUs (Intel Xeon).", "Together these used 5.8 vCPU-hours."]}}